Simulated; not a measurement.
{"fragment": "SiHF", "formula": "SiHF", "face": "Ti₅Si₃(0001)", "about": "Part of a network of reactions for the thermal atomic layer deposition of Ti5Si3 on itself. The slab was cut from the crystal at rev-vdW-DF2's lattice (a = 7.444, c = 5.105 Å), and is 7.7 Å thick, with its lowest 53% of atoms held and Si and Ti outermost. In rev-vdW-DF2 it had the lowest surface energy of 13 endings of 3 low-index faces that aren't polar, each in its smallest cell, at chemical potentials midway between those of the film's equilibria with its two neighbouring solids. It's a magnet in rev-vdW-DF2, with up to 0.3 μB on an atom, and the learned potentials that proposed its structures take no spin. In rev-vdW-DF2's tests of this slab with Cl, CO and an adatom, a finer k-mesh than the energies' moved an energy of adsorption by up to 0.005 eV (0.2%), and more held layers by 0.08 eV (3.8%), where the percentages are of those energies' mean size. The moments lie in the slab's held underside, and the calculated crystal has none. They vary by a few μB a cell with the method and the k-mesh, at little cost in energy. r²SCAN+rVV10 would make the clean slab a stronger magnet, and 10 meV an atom lower than without spin, but that state isn't used.", "method": "Plane-wave PAW DFT. rev-vdW-DF2 made the structures and vibrations, from starts that learned potentials proposed, and r²SCAN+rVV10, optB88-vdW and RPBE are single points on those structures. optB88-vdW is close kin to rev-vdW-DF2, so their agreement shows little, and RPBE has no dispersion, so it binds large fragments too weakly. A star marks what is adsorbed. Each fragment is alone in its cell on a clean face, where a film that grows is crowded and rough. Energies are electronic, with no zero-point energy unless they say so. The slab is Ti54Si36, with its lowest 48 atoms held, in a cell of 1.44 nm² by 25 Å, with a dipole correction. Its k-mesh is 2×2 shifted for structures and 3×3 shifted for energies, which are extrapolated from a Gaussian smearing of 0.2 eV. Each energy had a search for lower electronic states. rev-vdW-DF2's also tested for a magnet, and the other methods have spin only where it found one. Free molecules and solids were relaxed in rev-vdW-DF2 too, in cells and meshes of their own, and each method has one cutoff for them and the slab. Atoms count as bonded within 1.22 times the sum of their covalent radii plus 0.1 Å, and hollows of different stacking aren't told apart. Wavenumbers are with the slab held still, so by the reduced mass the stretch of a bond to one of its atoms is too low, by up to about half where that atom is much the lighter.", "search": "The learned potential PET-MAD relaxed 40 starts, which were made by docking it at random sites. It then tried 16 changes to the lowest. Another learned potential relaxed 96 more starts. DFT relaxed 3 of the proposed structures.", "known_errors": ["Against 9 binding energies of H, O and small molecules on Ru, Rh and Ir, derived from measurements, the mean absolute error was 0.33 eV (29% of the mean size) in rev-vdW-DF2, 0.49 (43%) in r²SCAN+rVV10, 0.33 (29%) in optB88-vdW and 0.29 (25%) in RPBE. In rev-vdW-DF2, all of them were too strong. RPBE's error is mostly that of NH₃ and two alkanes, which it binds too weakly or not at all. In rev-vdW-DF2, 7 differences between them of over 0.2 eV (0.61 on average) were 25% off, and 100% had the right sign. So rev-vdW-DF2 missed our pass mark (0.2 eV and 25%, with differences under 50% off and 85% right in sign). Trends between faces are barely tested. No measured case had a halogen, a precursor or a large ligand, or was on Mo or a compound.", "A random 75 early fragments were searched again, about three times as hard and from another seed. In rev-vdW-DF2 that found a state over 0.1 eV lower (3% of a mean formation energy) in 6 of them, by at most 0.8 eV. The larger ones among them had had about 50 to 65 starts on PET-MAD, where later ones have 112."], "first_starts_that_became_something_else_on_PET-MAD": {"SiH* + F*": 5, "SiF* + H*": 2}, "formation_energy_eV": {"reaction": "HF(g) + SiH4(g) → SiHF* + 2 H2(g)", "rev-vdW-DF2": -2.57, "r²SCAN+rVV10": -2.62, "optB88-vdW": -2.55, "RPBE": -1.8, "range": "0.82 eV, 34% of their mean size (0.07 eV without RPBE)", "signs": "agree"}, "in_rev-vdW-DF2": {"bonded": "F to 1 Ti; Si to 3 Ti; H to 1 Ti", "bonds_to_the_slab_Å": {"F1–Ti(s)": [2.13], "Si2–Ti(s)": [2.43, 2.6, 2.69], "H3–Ti(s)": [2.02]}, "own_bonds_Å": {"F1–Si2": 1.77, "Si2–H3": 1.58}, "bader_charge_e": -0.95, "bader_charges_e": {"F1": -0.85, "Si2": 0.56, "H3": -0.66}, "work_function_eV": {"clean": 4.54, "with_it": 4.73}, "d_band_centre_of_the_bonded_atoms_when_clean_eV": 0.95, "moment_of_the_cell_μB": {"clean": 2.07, "with_it": 2.18}, "largest_move_of_a_slab_atom_Å": 0.16, "wavenumbers_cm-1": "161 169 231 240 276 525 632 892 1667", "poses_and_their_eV_above_it_on_the_structures_mesh": [["F to 1 Ti; Si to 3 Ti; H to 1 Ti", 0.0], ["Si to 1 Si and 3 Ti; H to 1 Ti", 0.09]], "structure_Å": "F1 0.00 0.00 2.04; Si2 -0.23 1.71 1.65; H3 1.29 2.14 1.83; Ti(s) -0.05 -0.37 -0.05; Ti(s) -1.70 2.40 -0.15; Ti(s) 1.52 2.36 -0.16"}, "doubts": ["Some of these results are doubtful; see the notes after them."], "notes_on_the_results": {"doubts": ["It has no spin in r²SCAN+rVV10, which would make the slab a stronger magnet. Its energy includes rev-vdW-DF2's change with spin less the clean slab's, of -0.01 eV.", "It had the program's warning on its electronic state: unconfirmed state."]}, "run_times": ["a search for a fragment's poses with the learned potential PET-MAD (93 atoms): 298 s on 16 vCPUs (Intel Xeon).", "relaxations with a learned potential, and not DFT (93 atoms): 14 s on one shared H100.", "rev-vdW-DF2 relaxation of a slab, 4 runs (90 to 93 atoms): 360 to 1,042 s each on 16 vCPUs (AMD EPYC, Intel Xeon).", "rev-vdW-DF2 single point on a slab, with a search for lower electronic states, 6 runs (90 to 93 atoms): 38 to 9,352 s each on 16 vCPUs (AMD EPYC, Intel Xeon).", "r²SCAN+rVV10 single point on a slab, with a search for lower electronic states, 2 runs (90 to 93 atoms): 189 to 334 s each on 16 vCPUs (AMD EPYC, Intel Xeon).", "optB88-vdW single point on a slab, with a search for lower electronic states, 2 runs (90 to 93 atoms): 889 to 1,300 s each on 16 vCPUs (AMD EPYC).", "RPBE single point on a slab, with a search for lower electronic states, 2 runs (90 to 93 atoms): 1,175 to 1,593 s each on 16 vCPUs (AMD EPYC).", "rev-vdW-DF2 force constants of an adsorbate by finite differences in the DFT code (93 atoms): 781 s on 16 vCPUs (AMD EPYC)."]}